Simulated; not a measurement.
{"formula": "K2CaMgH6", "space_group": "Fm-3m", "property": "effective masses", "method": {"name": "r²SCAN without spin–orbit coupling or phonons, as the bare bands' conductivity masses, averaged over each edge's carriers at 300 K", "program": "The DFT code and BoltzTraP2 26.3.1", "known_error": "We have no test on bands as narrow as its holes', whose masses depend strongly on the functional, and whose real carriers often hop as small polarons, while in our tests the electrons' masses of 12 semiconductors were 8% off HSE06's."}, "notes": ["The distance to the next band is the least at one k-point, among the states within 0.1 eV of the edge.", "The remaining notes are on the crystal's structure and ground state.", "The gap in r²SCAN is typically 20 to 30% too narrow, by our tests."], "structure": {"cell": {"a": 8.423}, "sites": [["K", "8c", 0.25, 0.25, 0.25], ["Ca", "4a", 0, 0, 0], ["Mg", "4b", 0.5, 0.5, 0.5], ["H", "24e", 0.2645, 0, 0]], "relaxed_in": "r²SCAN", "starting_structure": "a calculated one from the Open Quantum Materials Database"}, "values": {"electron_mass_mₑ": 0.57, "electron_density_of_states_mass_mₑ": 1.2, "effective_density_of_conduction_states_at_300_K_per_cm3": 3.3e+19, "conduction_bottom_at": "X", "distance_to_the_next_conduction_band_eV": 1.72, "hole_mass_mₑ": 8.1, "hole_density_of_states_mass_mₑ": 22, "effective_density_of_valence_states_at_300_K_per_cm3": 2.6e+21, "valence_top_at": "W", "distance_to_the_next_valence_band_eV": 0.0}, "ground_state": {"method": "r²SCAN", "program": "dft", "energy_above_hull_meV_per_atom": 32, "magnetic_order": "none"}, "run_times": {"this_property": ["r²SCAN single point with band energies, 4 runs (10 atoms, 4×4×4 k-mesh): from 4 s (bands at 20 k-points) to 9 s (bands at 114 k-points) on 4 vCPUs, summing to 24 s.", "r²SCAN single point with band energies, 2 runs (10 atoms, 4×4×4 k-mesh, bands at 320 k-points): 7 s each on 16 vCPUs (Intel Xeon).", "BoltzTraP2, band interpolation and Boltzmann transport (10 atoms, 3 bands, 223 irreducible k-points): 11 s on 4 vCPUs (AMD EPYC).", "Together these used 6.1 vCPU-minutes."]}}